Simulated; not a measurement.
{"title": "On β-ZrF₄(100), one Zr atom takes 3 CH₃COO in exchange for the surface's halide", "sort": "ligand exchange", "process": "A model of a step in thermal atomic layer etching. Materials and reagents are varied systematically, so this pair needn't be a known or workable etch.", "surface": "β-ZrF₄(100). The reacting atom is one of the top Zr atoms, chosen for its low coordination. It starts with 6 F as neighbours, of which 1 F is terminal.", "notation": "Each energy is that of its equation's right side less the left, so it's negative where energy is released. What isn't in square brackets is a gas.", "series": [{"series": "On fluorides and fluorinated surfaces, a metal atom takes 3 CH₃COO in exchange for the surface's halide", "what_changes": "the surface", "here": "β-ZrF₄(100)"}, {"series": "On β-ZrF₄(100), one Zr atom takes 3 of an anionic ligand in exchange for the surface's halide", "what_changes": "the ligand", "here": "CH₃COO"}, {"series": "On β-ZrF₄(100), one Zr atom takes one CH₃COO after another", "what_changes": "their number", "here": 3}], "method": {"slab": "The slab was cut from the crystal, at r²SCAN+rVV10's lattice, as a stoichiometric and nonpolar one whose ending the learned potential PET-MAD chose. Both its sides were relaxed in r²SCAN+rVV10 before its lowest atoms were held. For this record DFT relaxed all but the 54 held atoms of the slab's 160 (Zr₃₂F₁₂₈), in a periodic cell of 12.59 by 12.59 Å at 75° (1.54 nm²) that is 32.5 Å high.", "dft": "Plane-wave PAW DFT in our DFT code, with a cutoff of 570 eV (around which the plane waves fade out), the Γ point alone, Gaussian smearing of 0.02 eV and a dipole correction. Each gas is one molecule in a box, at the same cutoff. Structures were converged on r²SCAN+rVV10's own forces, to 0.03 eV/Å unless a doubt says otherwise, by our optimiser, in which a learned potential only chooses the next point. Each energy is then a single point with a search for lower electronic states, magnetic ones included. The values in HSE06-D3(BJ), rev-vdW-DF2, RPBE and ωB97M-V are such single points on r²SCAN+rVV10's structures, and not those methods' own minima or saddles. RPBE has no dispersion term, so can put a state that dispersion binds, as it does a large adsorbed molecule, far too high.", "search": "Each changed surface was searched with the potential PET-MAD-S 1.6, learned from r²SCAN without spin, with D3(BJ) added, in 432 to 528 relaxations from random starts, short hot dynamics, ligands placed anew and hops of anions. Only forms in which every ligand is whole and bonded to the reacting atom, and no other metal atom has moved by over 1.6 Å, were counted. Those counts include a deeper search, from new starts and with more moves of anions, for the surface with 2 CH₃COO on its Zr atom and 2 F fewer, the surface with 3 CH₃COO on its Zr atom and 3 F fewer and the surface without its Zr atom and 4 F. The vacancy was also searched without the limit on moves, which gained 0.1 eV at most. Molecules' shapes and spins were searched with the learned potential OrbMol-v2. DFT relaxed the lowest one or few of each, and its own lowest is given. A lower form may exist.", "crystal": "The bulk crystal is ZrF₄ in the space group C2/c, relaxed in r²SCAN+rVV10, with a 3×3×4 mesh of k-points."}, "known_errors": ["This sort missed our check against the temperatures at which chlorosilanes and TiCl₄ begin to etch fluoride powders, which tests only an order. Over 17 cases, the energy of an atom's whole removal from one flat face in r²SCAN+rVV10 put 28 of 38 like pairs (74%) in the measured order, where the mark was 75% and chance gives 50%. Those cases rest on seven slabs, and no other ligand or sort of surface was tested.", "A search with twice the effort and another seed led DFT to a form of one of the changed surfaces over 0.1 eV lower in 11 of 46 repeated cases (by up to 1.33 eV). Those repeats were made without any deeper search. On halides, slabs with 1.5 to 2.1 times the atoms changed 12 cases' energies by 0.076 eV on average (2.1% of their mean size), and by at most 0.22. VASP, on the same structures and where it found the same total moments, changed 26 cases' energies by 0.035 eV on average (1.3% of their mean size), and by at most 0.18. A finer k-mesh changed 24 cases' energies by 0.007 eV on average (0.2% of their mean size), and by at most 0.08.", "With two or more ligands on the atom, one search alone can miss a far lower form. ", "Molecules and crystals passed our check of the changes between like cases, against measured or tabulated enthalpies, which include the vibrations that these energies lack. r²SCAN+rVV10's mean errors, with their shares of the enthalpies' mean size, were 0.17 eV (5%) for 19 sublimations of halides, 0.10 eV (9%) for 13 gaseous dimers and adducts, 0.31 eV (33%) for 9 gas reactions that each exchange two to four F for Cl (half of it from InF₃ alone) and 0.33 eV (35%) for 4 reactions that form gaseous acetylacetonates. In the first two groups its values mostly lie above the enthalpies. On r²SCAN+rVV10's structures the four shares were 4, 8, 50 and 52% in HSE06-D3(BJ); 11, 10, 39 and 46% in rev-vdW-DF2; 43, 42, 41 and 53% in RPBE; 4, 5, 35 and 24% in ωB97M-V.", "Energies are electronic ones, extrapolated to no smearing, with no zero-point, thermal or entropy terms and no spin–orbit coupling. They hold for this slab and coverage, and the slab's size wasn't varied for this case.", "These are differences between minima. No barrier was calculated, nor any decomposition of the ligands, and each gas is the one written molecule, though some would condense or form larger ones."], "values": [{"quantity": "energy to take up the last ligand from its acid", "definition": "[the surface with 2 CH₃COO on its Zr atom and 2 F fewer] + CH₃COOH → [the surface with 3 CH₃COO on its Zr atom and 3 F fewer] + HF", "eV": {"r²SCAN+rVV10": -0.31, "HSE06-D3(BJ)": -0.28, "rev-vdW-DF2": -0.19, "RPBE": 0.44, "ωB97M-V": -0.35}, "agreement": "The 4 methods with dispersion agree on the sign, and span 0.16 eV, or 52% of r²SCAN+rVV10's value. RPBE, without dispersion, has the opposite sign to r²SCAN+rVV10."}, {"quantity": "energy for the atom to leave with its ligands", "definition": "[the surface with 3 CH₃COO on its Zr atom and 3 F fewer] → [the surface without its Zr atom and 4 F] + ZrF(CH₃COO)₃", "eV": {"r²SCAN+rVV10": 5.1, "HSE06-D3(BJ)": 4.76, "rev-vdW-DF2": 3.93, "RPBE": 0.52, "ωB97M-V": 5.24}, "agreement": "The 4 methods with dispersion agree on the sign, and span 1.31 eV, or 26% of r²SCAN+rVV10's value. RPBE, without dispersion, has the same sign as r²SCAN+rVV10."}, {"quantity": "energy for the atom to leave as its plain halide", "definition": "[the starting surface] → [the surface without its Zr atom and 4 F] + ZrF₄", "eV": {"r²SCAN+rVV10": 3.45, "HSE06-D3(BJ)": 3.1, "rev-vdW-DF2": 2.56, "RPBE": 0.65, "ωB97M-V": 3.49}, "agreement": "The 4 methods with dispersion agree on the sign, and span 0.93 eV, or 27% of r²SCAN+rVV10's value. RPBE, without dispersion, has the same sign as r²SCAN+rVV10."}, {"quantity": "energy of the whole removal from this site", "definition": "[the starting surface] + 3 CH₃COOH → [the surface without its Zr atom and 4 F] + ZrF(CH₃COO)₃ + 3 HF", "eV": {"r²SCAN+rVV10": 3.66, "HSE06-D3(BJ)": 3.4, "rev-vdW-DF2": 2.99, "RPBE": 1.7, "ωB97M-V": 3.66}, "agreement": "The 4 methods with dispersion agree on the sign, and span 0.67 eV, or 18% of r²SCAN+rVV10's value. RPBE, without dispersion, has the same sign as r²SCAN+rVV10."}, {"quantity": "energy of the whole removal from the bulk crystal", "definition": "[one Zr atom's share of the bulk crystal] + 3 CH₃COOH → ZrF(CH₃COO)₃ + 3 HF", "eV": {"r²SCAN+rVV10": 2.8, "HSE06-D3(BJ)": 2.58, "rev-vdW-DF2": 2.31, "RPBE": 1.42, "ωB97M-V": 2.79}, "agreement": "The 4 methods with dispersion agree on the sign, and span 0.49 eV, or 17% of r²SCAN+rVV10's value. RPBE, without dispersion, has the same sign as r²SCAN+rVV10."}], "states": {"about": "All of these are r²SCAN+rVV10's, unless a key names another method. An atom's number is its place in the cell, and a bonded neighbour is any atom within about 1.3 times the sum of the covalent radii. A slab's gap and edges are those of the whole thin slab at its k-points, surface states and underside included, so they aren't the material's own. Where a molecule has no bound empty level, its LUMO is a state of its box. The dipole is the whole cell's, and is positive where its positive end is on top. Numbers differ from state to state. Positions are those of the reacting atom, its ligands and their bonded neighbours, or of the atoms around a vacancy, with the vacuum along +z.", "each": [{"state": "the starting surface", "formula": "Zr₃₂F₁₂₈", "bonded_neighbours_Å": {"Zr25": "F143 1.87, F133 2.02, F110 2.03, F119 2.04, F124 2.05, F116 2.12"}, "bonds_that_tie_it_to_the_surface_Å": {"Zr25": [2.02, 2.03, 2.04, 2.05, 2.12]}, "bader_charges_e": {"Zr25": 2.88}, "gap_eV": {"r²SCAN+rVV10": 5.56, "HSE06-D3(BJ)": 7.06}, "band_edges_from_the_vacuum_eV": {"r²SCAN+rVV10": {"highest_filled": -10.82, "lowest_empty": -5.26}, "HSE06-D3(BJ)": {"highest_filled": -11.98, "lowest_empty": -4.92}}, "dipole_e_Å": 0.01, "positions_Å": "Zr25 15.18 11.83 17.91; F110 17.09 11.22 18.23; F116 15.98 12.85 16.23; F119 13.26 11.81 17.20; F124 15.23 10.32 16.52; F133 14.82 13.74 18.44; F143 14.66 11.03 19.52"}, {"state": "the surface with 2 CH₃COO on its Zr atom and 2 F fewer", "formula": "Zr₃₂C₄H₆O₄F₁₂₆", "other_starts_relaxed_by_dft_lie_higher_by_eV": [0.24, 0.24, 0.24, 0.37], "bonded_neighbours_Å": {"Zr25": "F116 2.05, F112 2.06, F110 2.08, F132 2.09, F124 2.11, O169 2.06, O162 2.09"}, "bonds_that_tie_it_to_the_surface_Å": {"Zr25": [2.05, 2.06, 2.08, 2.09, 2.11]}, "ligands'_bonds_to_metal_atoms_Å": ["CH₃COO: O159–Zr24 2.17, O162–Zr25 2.09", "CH₃COO: O166–Zr21 2.19, O169–Zr25 2.06"], "rise_from_its_starting_place_Å": -0.05, "bader_charges_e": {"Zr25": 2.88, "O159": -1.27, "O162": -1.27, "O166": -1.27, "O169": -1.25, "sum over the ligands": -1.26}, "gap_eV": {"r²SCAN+rVV10": 4.39, "HSE06-D3(BJ)": 5.72}, "dipole_e_Å": 0.87}, {"state": "the surface with 3 CH₃COO on its Zr atom and 3 F fewer", "formula": "Zr₃₂C₆H₉O₆F₁₂₅", "other_starts_relaxed_by_dft_lie_higher_by_eV": [0.55], "bonded_neighbours_Å": {"Zr25": "F119 2.08, F110 2.12, F116 2.13, F132 2.14, F123 2.16, O175 2.12, O165 2.13, O161 2.20"}, "bonds_that_tie_it_to_the_surface_Å": {"Zr25": [2.08, 2.12, 2.13, 2.14, 2.16]}, "ligands'_bonds_to_metal_atoms_Å": ["CH₃COO: O158–Zr23 2.04, O161–Zr25 2.20", "CH₃COO: O165–Zr25 2.13, O168–Zr21 2.15", "CH₃COO: O172–Zr24 2.13, O175–Zr25 2.12"], "rise_from_its_starting_place_Å": 0.05, "bader_charges_e": {"Zr25": 2.89, "O158": -1.26, "O161": -1.25, "O165": -1.27, "O168": -1.27, "O172": -1.27, "O175": -1.26, "sum over the ligands": -1.9}, "gap_eV": {"r²SCAN+rVV10": 4.16, "HSE06-D3(BJ)": 5.5}, "band_edges_from_the_vacuum_eV": {"r²SCAN+rVV10": {"highest_filled": -7.97, "lowest_empty": -3.81}, "HSE06-D3(BJ)": {"highest_filled": -8.94, "lowest_empty": -3.44}}, "dipole_e_Å": 1.25, "positions_Å": "Zr21 18.53 9.67 17.90; Zr23 11.26 11.23 17.00; Zr24 13.92 15.72 17.86; Zr25 15.12 11.88 17.96; F110 17.13 11.22 18.08; F116 16.03 12.97 16.37; F119 13.32 11.43 17.03; F123 15.40 10.47 16.35; F132 14.00 13.67 17.65; O158 11.59 11.74 18.95; C159 12.46 12.13 19.82; C160 11.92 12.62 21.12; O161 13.69 12.12 19.63; H162 11.45 13.59 20.92; H163 11.14 11.95 21.48; H164 12.71 12.75 21.85; O165 14.98 10.02 19.00; C166 15.70 9.03 19.35; C167 15.16 8.10 20.38; O168 16.84 8.78 18.87; H169 15.22 7.08 20.02; H170 15.82 8.16 21.25; H171 14.15 8.36 20.66; O172 15.75 15.43 18.91; C173 16.36 14.47 19.47; C174 17.40 14.80 20.49; O175 16.14 13.26 19.20; H176 18.08 13.96 20.63; H177 16.88 15.01 21.43; H178 17.94 15.70 20.20"}, {"state": "CH₃COOH", "formula": "C₂H₄O₂", "bonded_neighbours_Å": {"H1": "O2 0.97"}, "bader_charges_e": {"H1": 0.59, "O5": -1.23}}, {"state": "HF", "formula": "HF", "bonded_neighbours_Å": {"H1": "F2 0.92"}, "bader_charges_e": {"H1": 0.72, "F2": -0.72}}, {"state": "the surface without its Zr atom and 4 F", "formula": "Zr₃₁F₁₂₄", "other_starts_relaxed_by_dft_lie_higher_by_eV": [0.0, 0.06, 0.11, 0.2], "bonded_neighbours_Å": {"F121": "Zr27 1.91", "F129": "Zr24 1.89", "F109": "Zr21 1.89", "Zr24": "F139 1.89, F129 1.89, F114 2.02, F115 2.12, F140 2.15, F120 2.17", "Zr21": "F109 1.89, F137 1.89, F138 2.05, F110 2.08, F112 2.13, F124 2.15", "Zr23": "F144 1.86, F111 2.04, F113 2.07, F116 2.07, F132 2.08, F123 2.09", "Zr26": "F89 2.03, F69 2.04, F120 2.05, F91 2.05, F67 2.09, F131 2.10, F128 2.11", "F116": "Zr23 2.07, Zr7 2.21"}, "gap_eV": {"r²SCAN+rVV10": 5.34, "HSE06-D3(BJ)": 6.87}, "dipole_e_Å": -0.05, "positions_Å": "Zr21 18.72 9.60 18.00; Zr23 11.12 11.19 16.97; Zr24 13.94 15.61 17.89; Zr26 16.74 14.57 15.05; F109 17.22 10.01 19.06; F116 12.07 10.85 15.17; F121 15.20 10.43 16.27; F129 13.27 13.93 18.42"}, {"state": "ZrF(CH₃COO)₃", "formula": "ZrC₆H₉O₆F", "other_starts_relaxed_by_dft_lie_higher_by_eV": [0.06], "bonded_neighbours_Å": {"Zr1": "F2 1.90, O10 2.17, O3 2.18, O17 2.18, O6 2.23, O20 2.23, O13 2.24, C18 2.57, C4 2.57, C11 2.57"}, "bader_charges_e": {"Zr1": 2.72, "F2": -0.69, "O3": -1.24, "O6": -1.24, "O10": -1.24, "O13": -1.24, "O17": -1.23, "O20": -1.26}, "homo_lumo_gap_eV": {"r²SCAN+rVV10": 5.35, "HSE06-D3(BJ)": 6.7}, "positions_Å": "Zr1 9.20 7.69 10.41; F2 8.50 6.07 9.68; O3 8.23 9.21 9.20; C4 9.13 9.15 8.29; C5 9.02 9.97 7.06; O6 10.10 8.35 8.47; H7 8.36 9.45 6.36; H8 9.99 10.09 6.59; H9 8.57 10.93 7.29; O10 7.62 8.35 11.75; C11 8.07 7.65 12.72; C12 7.39 7.67 14.04; O13 9.11 6.95 12.52; H14 7.67 8.60 14.54; H15 6.31 7.69 13.90; H16 7.70 6.83 14.65; O17 11.27 7.07 10.70; C18 11.59 8.21 11.18; C19 12.99 8.46 11.64; O20 10.70 9.11 11.27; H21 13.69 8.12 10.87; H22 13.14 9.51 11.86; H23 13.17 7.86 12.53"}, {"state": "ZrF₄", "formula": "ZrF₄", "bonded_neighbours_Å": {"Zr1": "F5 1.90, F3 1.90, F2 1.90, F4 1.90"}, "bader_charges_e": {"Zr1": 2.75, "F5": -0.69}}]}, "run_times": ["r²SCAN+rVV10 relaxation in our DFT code, with the learned potential PET-MAD choosing the steps, 18 runs (155 to 178 atoms): 52 to 474 s each on 16 vCPUs (AMD EPYC, Intel Xeon).", "r²SCAN+rVV10 single point in our DFT code, with a search for lower electronic states, 18 runs (155 to 178 atoms): 105 to 327 s each on 16 vCPUs (AMD EPYC, Intel Xeon).", "search for low forms with the learned potential PET-MAD and D3(BJ), 7 runs (155 to 178 atoms): 2,096 to 6,361 s each on 16 vCPUs (AMD EPYC, Intel Xeon).", "search for low forms with the learned potential PET-MAD and D3(BJ), 3 runs (155 to 160 atoms): 2,904 to 3,748 s each on 32 vCPUs (AMD EPYC).", "rev-vdW-DF2 single point in our DFT code, with a search for lower electronic states, 5 runs (155 to 178 atoms): 51 to 161 s each on 16 vCPUs (AMD EPYC, AMD EPYC 9755, Intel Xeon).", "RPBE single point in our DFT code, with a search for lower electronic states, 5 runs (155 to 178 atoms): 42 to 142 s each on 16 vCPUs (AMD EPYC, AMD EPYC 9755).", "HSE06-D3(BJ) single point in our DFT code, with a search for lower electronic states, 2 runs (155 to 160 atoms): 21 to 23 s each on one H200.", "ωB97M-V single point in our DFT code, with a search for lower electronic states (160 atoms): 59 s on one H200.", "HSE06-D3(BJ) single point in our DFT code, with a search for lower electronic states (172 atoms): 872 s on 16 vCPUs (Intel Xeon).", "a run of our DFT code that needed more memory (172 atoms): 885 s on 16 vCPUs (Intel Xeon).", "ωB97M-V single point in our DFT code, with a search for lower electronic states, 4 runs (155 to 178 atoms): 62 to 76 s each on one H100.", "HSE06-D3(BJ) single point in our DFT code, with a search for lower electronic states, 2 runs (155 to 178 atoms): 22 to 25 s each on one H100.", "search for a molecule's low forms with the learned potential OrbMol-v2, 4 runs (2 to 23 atoms): 13 to 138 s each on 8 vCPUs (AMD EPYC, Intel Xeon).", "r²SCAN+rVV10 relaxation of a molecule in our DFT code, with the learned potential OrbMol-v2 choosing the steps, 5 runs (2 to 23 atoms): 12 to 70 s each on 16 vCPUs (AMD EPYC, Intel Xeon).", "r²SCAN+rVV10 single point of a molecule in our DFT code, with a search for lower electronic states, 3 runs (2 to 8 atoms): 32 to 44 s each on 8 vCPUs (AMD EPYC).", "rev-vdW-DF2 single point of a molecule in our DFT code, with a search for lower electronic states, 3 runs (2 to 8 atoms): 18 to 25 s each on 8 vCPUs (AMD EPYC).", "RPBE single point of a molecule in our DFT code, with a search for lower electronic states, 3 runs (2 to 8 atoms): 9 to 12 s each on 8 vCPUs (AMD EPYC).", "HSE06-D3(BJ) single point of a molecule in our DFT code, with a search for lower electronic states, 2 runs (2 to 8 atoms): 19 to 28 s each on 8 vCPUs (AMD EPYC).", "ωB97M-V single point of a molecule in our DFT code, with a search for lower electronic states, 2 runs (2 to 8 atoms): 66 to 117 s each on 8 vCPUs (AMD EPYC).", "r²SCAN+rVV10 single point of a molecule in our DFT code, with a search for lower electronic states, 2 runs (23 atoms): 135 to 141 s each on 16 vCPUs (Intel Xeon).", "rev-vdW-DF2 single point of a molecule in our DFT code, with a search for lower electronic states (23 atoms): 93 s on 16 vCPUs (Intel Xeon).", "RPBE single point of a molecule in our DFT code, with a search for lower electronic states (23 atoms): 31 s on 16 vCPUs (Intel Xeon 6975P-C).", "HSE06-D3(BJ) single point of a molecule in our DFT code, with a search for lower electronic states (23 atoms): 13 s on one H100.", "ωB97M-V single point of a molecule in our DFT code, with a search for lower electronic states (23 atoms): 29 s on one H100.", "HSE06-D3(BJ) single point of a molecule in our DFT code, with a search for lower electronic states (5 atoms): 12 s on one H200.", "ωB97M-V single point of a molecule in our DFT code, with a search for lower electronic states (5 atoms): 14 s on one H200.", "r²SCAN+rVV10 single point of the bulk crystal in our DFT code, with a search for lower electronic states (30 atoms): 18 s on 16 vCPUs (AMD EPYC).", "rev-vdW-DF2 single point of the bulk crystal in our DFT code, with a search for lower electronic states (30 atoms): 11 s on 16 vCPUs (AMD EPYC).", "RPBE single point of the bulk crystal in our DFT code, with a search for lower electronic states (30 atoms): 10 s on 16 vCPUs (AMD EPYC).", "HSE06-D3(BJ) single point of the bulk crystal in our DFT code, with a search for lower electronic states (30 atoms): 23 s on one H200.", "ωB97M-V single point of the bulk crystal in our DFT code, with a search for lower electronic states (30 atoms): 36 s on one H200."]}